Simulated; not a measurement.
{"material": "Ag(111) on N-ended TaN(0001) (tungsten carbide structure)", "family": "metal films on conducting carbides and nitrides", "design": {"metal": "Ag(111)", "substrate": "theta-TaN(0001):N"}, "interface": "Ag(111) on N-ended TaN(0001) (tungsten carbide structure)", "metal_structure": "fcc", "model": "A clean film on a clean face, at 0 K. It is strained to a common cell with at least six of its atoms to a layer, and never to a smaller one or a multiple of that, even where the two lattices match, so it usually meets the face at many different sites. The work of adhesion is the work to part them, or twice the metal's surface energy if that is less. The contact angle follows from it by the Young–Dupré equation.", "method": "r²SCAN+rVV10 with PAW at 450 eV, in the DFT code. The learned potential PET-MAD searched for the face's reconstruction and the film's placing, and DFT relaxed the lowest that it found, with the ceramic's lower half held and the film's outer layers rigid. There is no dipole correction. Each material's crystal and surface energy, and an insulator's band edges, were calculated once beforehand, and aren't among this design's timed runs.", "check_against_measurements": {"summary": "The work of adhesion was compared with published wetting, mostly read at second hand (Samsonov 1980, Xiao 1996, Nicholas 1998, Frage 2002, and others). Nearly all is of liquid drops, whose works were divided by 0.78, the median ratio of the liquids' measured tensions to the calculated surface energies. Only six pairs on these crystals were scored, too few for a verdict. Changes between Ag, Cu, Co and Ni on TiN were 0.89 J/m² off, against 1.68 for predicting none. The one change of substrate was 2.7 J/m² off, against a single doubtful angle for Co on ZrN, so the least change is supported only for a change of metal. On TiN and TiC, Ag, Cu, Co and Sn came out 0.5 to 1.2 J/m² too high. Pairs that reacted in the laboratory or were disputed were left out, though some are allowed here, such as Co on TiC. The angle was not scored, and the height is unchecked. Those six are all on the rock salt structure. Two that were found later, Cu on Mo₂C and Ag on Ti₂SnC, were missed by 0.1 and 0.2 J/m². The second was calculated to wet fully, so its value is just twice silver's surface energy. The other structures are unchecked, as are films of Sb, Bi and compounds.", "properties": {"work of adhesion": {"bar": "missed, with an error in a change of 1.30 J/m² where at most 0.45 was allowed, on 4 independent changes where 8 were needed", "least_change_taken_as_resolved": "1.5 J/m²"}}}, "warnings": ["This face's ending names its highest atoms, or an ionic crystal's highest cation, which needn't make up its whole outer plane."], "work_of_adhesion_J_per_m2": 1.83, "work_to_part_J_per_m2": 1.83, "work_to_part_before_sides_relax_J_per_m2": 2.13, "work_to_part_by_PET_MAD_J_per_m2": 1.18, "given_back_as_sides_relax_J_per_m2": {"film": 0.02, "ceramic": 0.28}, "contact_angle_degrees": 61, "metal_surface_energy_J_per_m2": 1.24, "ceramic_surface_energy_mean_of_both_faces_J_per_m2": 4.51, "first_layer_above_highest_ceramic_atom_angstrom": 2.02, "first_layer_to_nearest_ceramic_atom": {"Ag–Ta": {"least_angstrom": 3.09, "mean_angstrom": 3.34, "film_atoms": 7, "film_atoms_near_the_least": 6, "near_means_within_angstrom": 0.35}, "Ag–N": {"least_angstrom": 2.18, "mean_angstrom": 2.31, "film_atoms": 7, "film_atoms_near_the_least": 7, "near_means_within_angstrom": 0.35}}, "in_the_top_angstrom_of_a_cell_of_the_bare_face": "1 N", "area_angstrom2": 52.0, "film_principal_strains": [0.0167, 0.0167], "angle_as_laid_between_film_shortest_in_plane_bond_and_face_shortest_repeat_degrees": 21.8, "k_mesh": [4, 4, 1], "crystals": ["TaN is indexed in P-6m2, with a = 2.930 Å, c = 2.880 Å, as DFT relaxed it. It started from the Crystallography Open Database's entry 1538016, which PET-MAD relaxed first."], "structure_relaxed_by_PET_MAD": {"cell_angstrom": [[1.465, -7.612, 0.0], [7.325, -2.537, 0.0], [0.0, 0.0, 27.015]], "elements": ["Ta", "Ta", "Ta", "Ta", "Ta", "Ta", "Ta", "N", "N", "N", "N", "N", "N", "N", "Ta", "Ta", "Ta", "Ta", "Ta", "Ta", "Ta", "N", "N", "N", "N", "N", "N", "N", "Ta", "Ta", "Ta", "Ta", "Ta", "Ta", "Ta", "N", "N", "N", "N", "N", "N", "N", "Ag", "Ag", "Ag", "Ag", "Ag", "Ag", "Ag", "Ag", "Ag", "Ag", "Ag", "Ag", "Ag", "Ag", "Ag", "Ag", "Ag", "Ag", "Ag", "Ag", "Ag", "Ag", "Ag", "Ag", "Ag", "Ag", "Ag", "Ag"], "positions_angstrom": [[7.329, -7.615, 5.5], [4.399, -7.615, 5.5], [5.864, -5.078, 5.5], [2.934, -5.078, 5.5], [4.399, -2.54, 5.5], [1.469, -2.54, 5.5], [0.004, -0.003, 5.5], [4.394, -5.92, 6.962], [1.464, -5.92, 6.962], [2.929, -3.382, 6.962], [7.324, -5.92, 6.962], [1.464, -0.845, 6.962], [5.859, -3.382, 6.962], [5.859, -8.457, 6.962], [7.325, -7.612, 8.377], [4.395, -7.612, 8.377], [5.86, -5.075, 8.377], [2.93, -5.075, 8.377], [4.395, -2.537, 8.377], [1.465, -2.537, 8.377], [0.0, 0.0, 8.377], [4.394, -5.92, 9.781], [1.465, -5.919, 9.774], [2.929, -3.381, 9.772], [7.323, -5.919, 9.776], [1.466, -0.845, 9.781], [5.859, -3.381, 9.78], [5.859, -8.455, 9.782], [7.324, -7.61, 11.29], [4.394, -7.607, 11.297], [5.861, -5.069, 11.294], [2.932, -5.068, 11.286], [4.395, -2.531, 11.29], [1.464, -2.532, 11.287], [1.465, -7.607, 11.29], [4.398, -5.912, 12.453], [1.473, -5.916, 12.426], [2.935, -3.374, 12.419], [7.326, -5.916, 12.432], [1.467, -0.844, 12.452], [5.863, -3.373, 12.452], [5.866, -8.451, 12.461], [8.68, -14.286, 14.526], [6.762, -9.611, 14.471], [6.375, -12.514, 14.486], [4.48, -7.779, 14.456], [11.396, -13.231, 14.562], [9.476, -8.494, 14.534], [9.098, -11.381, 14.475], [9.711, -12.971, 16.82], [7.816, -8.273, 16.812], [7.413, -11.172, 16.777], [6.992, -14.076, 16.812], [5.11, -9.347, 16.815], [12.024, -14.804, 16.826], [10.14, -10.077, 16.804], [10.758, -11.656, 19.162], [10.34, -14.556, 19.162], [8.456, -9.844, 19.162], [8.038, -12.744, 19.162], [6.154, -8.031, 19.162], [5.736, -10.931, 19.162], [3.852, -6.219, 19.162], [8.666, -14.314, 21.515], [6.782, -9.602, 21.515], [6.364, -12.502, 21.515], [4.48, -7.79, 21.515], [11.386, -13.227, 21.515], [9.503, -8.515, 21.515], [9.084, -11.415, 21.515]]}, "structure_relaxed_by_DFT": {"cell_angstrom": [[1.465, -7.612, 0.0], [7.325, -2.537, 0.0], [0.0, 0.0, 27.015]], "elements": ["Ta", "Ta", "Ta", "Ta", "Ta", "Ta", "Ta", "N", "N", "N", "N", "N", "N", "N", "Ta", "Ta", "Ta", "Ta", "Ta", "Ta", "Ta", "N", "N", "N", "N", "N", "N", "N", "Ta", "Ta", "Ta", "Ta", "Ta", "Ta", "Ta", "N", "N", "N", "N", "N", "N", "N", "Ag", "Ag", "Ag", "Ag", "Ag", "Ag", "Ag", "Ag", "Ag", "Ag", "Ag", "Ag", "Ag", "Ag", "Ag", "Ag", "Ag", "Ag", "Ag", "Ag", "Ag", "Ag", "Ag", "Ag", "Ag", "Ag", "Ag", "Ag"], "positions_angstrom": [[7.329, -7.615, 5.5], [4.399, -7.615, 5.5], [5.864, -5.078, 5.5], [2.934, -5.078, 5.5], [4.399, -2.54, 5.5], [1.469, -2.54, 5.5], [0.004, -0.003, 5.5], [4.394, -5.92, 6.962], [1.464, -5.92, 6.962], [2.929, -3.382, 6.962], [7.324, -5.92, 6.962], [1.464, -0.845, 6.962], [5.859, -3.382, 6.962], [5.859, -8.457, 6.962], [7.325, -7.612, 8.377], [4.395, -7.612, 8.377], [5.86, -5.075, 8.377], [2.93, -5.075, 8.377], [4.395, -2.537, 8.377], [1.465, -2.537, 8.377], [0.0, 0.0, 8.377], [4.394, -5.922, 9.778], [1.463, -5.921, 9.774], [2.93, -3.383, 9.772], [7.322, -5.92, 9.774], [1.465, -0.845, 9.778], [5.859, -3.383, 9.78], [5.858, -8.457, 9.781], [7.322, -7.612, 11.299], [4.393, -7.612, 11.302], [5.854, -5.074, 11.302], [2.929, -5.075, 11.294], [4.393, -2.533, 11.3], [1.461, -2.539, 11.294], [1.465, -7.615, 11.301], [4.389, -5.916, 12.444], [1.471, -5.922, 12.427], [2.931, -3.377, 12.419], [7.318, -5.917, 12.43], [1.465, -0.857, 12.445], [5.859, -3.375, 12.45], [5.867, -8.452, 12.457], [8.698, -14.306, 14.511], [6.752, -9.632, 14.431], [6.406, -12.53, 14.449], [4.494, -7.782, 14.389], [11.393, -13.238, 14.56], [9.492, -8.48, 14.531], [9.129, -11.366, 14.465], [9.712, -12.969, 16.779], [7.82, -8.275, 16.764], [7.419, -11.167, 16.727], [6.991, -14.073, 16.746], [5.119, -9.335, 16.752], [12.037, -14.796, 16.782], [10.156, -10.077, 16.751], [10.751, -11.661, 19.059], [10.332, -14.56, 19.059], [8.449, -9.848, 19.059], [8.03, -12.748, 19.059], [6.147, -8.036, 19.059], [5.728, -10.936, 19.059], [3.845, -6.224, 19.059], [8.658, -14.319, 21.412], [6.775, -9.607, 21.412], [6.356, -12.506, 21.412], [4.473, -7.794, 21.412], [11.379, -13.231, 21.412], [9.495, -8.519, 21.412], [9.077, -11.419, 21.412]]}, "run_times": ["search of a film's placings with PET-MAD (70 atoms): 28 s on 16 vCPUs (Intel Xeon).", "r²SCAN+rVV10 relaxation of a slab, 5 runs (28 to 70 atoms): 26 to 195 s each on 16 vCPUs (AMD EPYC)."]}